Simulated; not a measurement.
{"material": "amorphous Al₀.₇Mg₀.₃O₁.₃₅ on 4H-SiC", "family": "amorphous insulators on GaN and silicon carbide", "design": {"channel": "4H-SiC", "host": "Al", "guest": "Mg", "share": 0.3, "nitrogen": 0}, "what": "one periodic stack of amorphous Al₀.₇Mg₀.₃O₁.₃₅ and 4H-SiC(0001), with two interfaces", "formula": "Al34Mg15C120H24O78Si120", "method": "Quenched from the melt with the learned potential PET-MAD, and partly relaxed in r²SCAN with the channel's inner planes held. The barriers use this stack's line-up, HSE06 edges for the channel, and dielectric-dependent PBE0 edges for the vibrating glass. The channel is two mirrored halves, whose backs are capped with hydrogen and face each other across a gap.", "check_against_measurements": {"summary": "Barriers for holes were compared with 18 photoemission values from three groups, mostly of simple oxides on GaN. A change of insulator within one group's values was 0.63 eV off, against 1.03 eV for predicting no change, but among the metal oxides alone it was hardly better than predicting no change. Barriers for electrons failed the same check (1.6 eV off, no better than no change), and oxynitrides, the interface's own dipole and the other properties are unchecked.", "properties": {"barrier for holes": {"bar": "missed, with an error in a change of 0.63 eV, where 0.5 was allowed and predicting no change gives 1.03", "least_change_taken_as_resolved": "0.65 eV"}}, "failed": {"barrier for electrons": "an error in a change of 1.63 eV, against a bar of 0.50 and 1.60 for predicting no change"}}, "caveats": ["The hybrid's gaps of these glasses can miss those of real films by about 2 eV either way. Silica's is 9.9 eV against a measured 8.9 (Afanas'ev and Stesmans, 2000), and MgO's barriers on GaN are 2.3 eV for holes and 0.1 for electrons, against a measured 1.2 and 2.8 (Supardan and colleagues, 2019)."], "caution": "Some of these results are doubtful; see the notes after them.", "against_photoemission": "This very pair wasn't compared. In the check's Al₂O₃ on 4H-SiC, the insulator's conduction edge over the channel's valence edge is 0.82 eV below one group's measured value, and the barrier for holes is 0.71 eV above one group's measured value. This design may miss by another amount.", "quench_ps": 13.8, "barriers_ev": {"electrons": 1.039, "holes": 2.779}, "r2scan_gap_at_one_k_point_ev": 2.396, "largest_force_left_ev_angstrom": 0.075, "structure_from_learned_potential": {"lattice_angstrom": [[9.228, 5.328, 0.0], [-9.228, 5.328, 0.0], [0.0, 0.0, 44.824]], "sites_fractional": [["Si", 0.9995, 0.498, 0.6125], ["Si", 0.166, 0.8296, 0.6112], ["Si", 0.9975, 0.9963, 0.6123], ["Si", 0.1685, 0.3349, 0.6104], ["Si", 0.3342, 0.6672, 0.6129], ["Si", 0.3314, 0.1644, 0.6109], ["Si", 0.5006, 0.4968, 0.6121], ["Si", 0.668, 0.8381, 0.6134], ["Si", 0.499, 0.0004, 0.6099], ["Si", 0.6653, 0.3311, 0.6105], ["Si", 0.8275, 0.6603, 0.6129], ["Si", 0.831, 0.1623, 0.6107], ["C", 0.1662, 0.6637, 0.5979], ["C", 0.3313, 0.9978, 0.5967], ["C", 0.1644, 0.1646, 0.5977], ["C", 0.3361, 0.5011, 0.5979], ["C", 0.5003, 0.8335, 0.598], ["C", 0.4988, 0.3316, 0.5972], ["C", 0.665, 0.667, 0.5992], ["C", 0.8337, 0.9983, 0.5971], ["C", 0.6661, 0.1658, 0.5967], ["C", 0.8326, 0.4987, 0.5976], ["C", 0.9965, 0.8283, 0.5989], ["C", 0.999, 0.3315, 0.5979], ["Si", 0.1666, 0.666, 0.5555], ["Si", 0.3329, 0.9994, 0.5549], ["Si", 0.1659, 0.166, 0.5553], ["Si", 0.3343, 0.5006, 0.5554], ["Si", 0.5001, 0.8331, 0.5555], ["Si", 0.4997, 0.3332, 0.5551], ["Si", 0.6663, 0.667, 0.5559], ["Si", 0.8333, 0.9995, 0.5553], ["Si", 0.6665, 0.1666, 0.5548], ["Si", 0.8335, 0.5003, 0.5554], ["Si", 0.9989, 0.832, 0.5558], ["Si", 0.9997, 0.333, 0.5554], ["C", 0.1667, 0.5, 0.5413], ["C", 0.3333, 0.8333, 0.5413], ["C", 0.1667, 1.0, 0.5413], ["C", 0.3333, 0.3333, 0.5413], ["C", 0.5, 0.6667, 0.5413], ["C", 0.5, 0.1667, 0.5413], ["C", 0.6667, 0.5, 0.5413], ["C", 0.8333, 0.8333, 0.5413], ["C", 0.6667, 1.0, 0.5413], ["C", 0.8333, 0.3333, 0.5413], ["C", 0.0, 0.6667, 0.5413], ["C", 0.0, 0.1667, 0.5413], ["Si", 0.1667, 0.5, 0.499], ["Si", 0.3333, 0.8333, 0.499], ["Si", 0.1667, 1.0, 0.499], ["Si", 0.3333, 0.3333, 0.499], ["Si", 0.5, 0.6667, 0.499], ["Si", 0.5, 0.1667, 0.499], ["Si", 0.6667, 0.5, 0.499], ["Si", 0.8333, 0.8333, 0.499], ["Si", 0.6667, 1.0, 0.499], ["Si", 0.8333, 0.3333, 0.499], ["Si", 0.0, 0.6667, 0.499], ["Si", 0.0, 0.1667, 0.499], ["C", 0.1667, 0.6667, 0.485], ["C", 0.3333, 0.0, 0.485], ["C", 0.1667, 0.1667, 0.485], ["C", 0.3333, 0.5, 0.485], ["C", 0.5, 0.8333, 0.485], ["C", 0.5, 0.3333, 0.485], ["C", 0.6667, 0.6667, 0.485], ["C", 0.8333, 0.0, 0.485], ["C", 0.6667, 0.1667, 0.485], ["C", 0.8333, 0.5, 0.485], ["C", 0.0, 0.8333, 0.485], ["C", 0.0, 0.3333, 0.485], ["Si", 0.1667, 0.6667, 0.4429], ["Si", 0.3333, 0.0, 0.4429], ["Si", 0.1667, 0.1667, 0.4429], ["Si", 0.3333, 0.5, 0.4429], ["Si", 0.5, 0.8333, 0.4429], ["Si", 0.5, 0.3333, 0.4429], ["Si", 0.6667, 0.6667, 0.4429], ["Si", 0.8333, 0.0, 0.4429], ["Si", 0.6667, 0.1667, 0.4429], ["Si", 0.8333, 0.5, 0.4429], ["Si", 0.0, 0.8333, 0.4429], ["Si", 0.0, 0.3333, 0.4429], ["C", 1.0, 0.5, 0.4289], ["C", 0.1667, 0.8333, 0.4289], ["C", 0.0, 0.0, 0.4289], ["C", 0.1667, 0.3333, 0.4289], ["C", 0.3333, 0.6667, 0.4289], ["C", 0.3333, 0.1667, 0.4289], ["C", 0.5, 0.5, 0.4289], ["C", 0.6667, 0.8333, 0.4289], ["C", 0.5, 1.0, 0.4289], ["C", 0.6667, 0.3333, 0.4289], ["C", 0.8333, 0.6667, 0.4289], ["C", 0.8333, 0.1667, 0.4289], ["Si", 1.0, 0.5, 0.3867], ["Si", 0.1667, 0.8333, 0.3867], ["Si", 0.0, 0.0, 0.3867], ["Si", 0.1667, 0.3333, 0.3867], ["Si", 0.3333, 0.6667, 0.3867], ["Si", 0.3333, 0.1667, 0.3867], ["Si", 0.5, 0.5, 0.3867], ["Si", 0.6667, 0.8333, 0.3867], ["Si", 0.5, 1.0, 0.3867], ["Si", 0.6667, 0.3333, 0.3867], ["Si", 0.8333, 0.6667, 0.3867], ["Si", 0.8333, 0.1667, 0.3867], ["C", 0.1667, 0.6667, 0.3726], ["C", 0.3333, 0.0, 0.3726], ["C", 0.1667, 0.1667, 0.3726], ["C", 0.3333, 0.5, 0.3726], ["C", 0.5, 0.8333, 0.3726], ["C", 0.5, 0.3333, 0.3726], ["C", 0.6667, 0.6667, 0.3726], ["C", 0.8333, 0.0, 0.3726], ["C", 0.6667, 0.1667, 0.3726], ["C", 0.8333, 0.5, 0.3726], ["C", 0.0, 0.8333, 0.3726], ["C", 0.0, 0.3333, 0.3726], ["H", 0.1667, 0.6667, 0.3487], ["H", 0.3333, 0.0, 0.3487], ["H", 0.1667, 0.1667, 0.3487], ["H", 0.3333, 0.5, 0.3487], ["H", 0.5, 0.8333, 0.3487], ["H", 0.5, 0.3333, 0.3487], ["H", 0.6667, 0.6667, 0.3487], ["H", 0.8333, 0.0, 0.3487], ["H", 0.6667, 0.1667, 0.3487], ["H", 0.8333, 0.5, 0.3487], ["H", 0.0, 0.8333, 0.3487], ["H", 0.0, 0.3333, 0.3487], ["Si", 0.0012, 0.5027, 0.0032], ["Si", 0.17, 0.8378, 0.9998], ["Si", 0.0016, 0.9992, 0.9998], ["Si", 0.163, 0.3333, 0.0018], ["Si", 0.3339, 0.6722, 0.0028], ["Si", 0.3316, 0.1753, 0.0011], ["Si", 0.4958, 0.5073, 0.9963], ["Si", 0.6689, 0.8393, 0.9985], ["Si", 0.5046, 0.0112, 0.9993], ["Si", 0.6724, 0.34, 0.0003], ["Si", 0.8393, 0.6676, 0.9973], ["Si", 0.8348, 0.1708, 0.0012], ["C", 0.1677, 0.6719, 0.0153], ["C", 0.3348, 0.006, 0.0131], ["C", 0.1641, 0.1681, 0.0153], ["C", 0.3322, 0.5024, 0.014], ["C", 0.5024, 0.8404, 0.0134], ["C", 0.5029, 0.3418, 0.0121], ["C", 0.6688, 0.6693, 0.0108], ["C", 0.8356, 0.0028, 0.0134], ["C", 0.669, 0.1719, 0.0147], ["C", 0.8353, 0.5044, 0.0148], ["C", 0.0014, 0.8335, 0.0133], ["C", 0.0001, 0.336, 0.0155], ["Si", 0.1668, 0.6679, 0.057], ["Si", 0.3335, 0.0009, 0.0559], ["Si", 0.1658, 0.1665, 0.0568], ["Si", 0.3337, 0.5001, 0.0563], ["Si", 0.501, 0.8352, 0.056], ["Si", 0.5008, 0.3357, 0.0554], ["Si", 0.6671, 0.6667, 0.0547], ["Si", 0.8336, 0.0001, 0.0559], ["Si", 0.6668, 0.1674, 0.0565], ["Si", 0.8332, 0.501, 0.0566], ["Si", 0.9998, 0.8329, 0.0558], ["Si", 0.9998, 0.3334, 0.0571], ["C", 0.1667, 0.5, 0.0701], ["C", 0.3333, 0.8333, 0.0701], ["C", 0.1667, 1.0, 0.0701], ["C", 0.3333, 0.3333, 0.0701], ["C", 0.5, 0.6667, 0.0701], ["C", 0.5, 0.1667, 0.0701], ["C", 0.6667, 0.5, 0.0701], ["C", 0.8333, 0.8333, 0.0701], ["C", 0.6667, 1.0, 0.0701], ["C", 0.8333, 0.3333, 0.0701], ["C", 0.0, 0.6667, 0.0701], ["C", 0.0, 0.1667, 0.0701], ["Si", 0.1667, 0.5, 0.1123], ["Si", 0.3333, 0.8333, 0.1123], ["Si", 0.1667, 1.0, 0.1123], ["Si", 0.3333, 0.3333, 0.1123], ["Si", 0.5, 0.6667, 0.1123], ["Si", 0.5, 0.1667, 0.1123], ["Si", 0.6667, 0.5, 0.1123], ["Si", 0.8333, 0.8333, 0.1123], ["Si", 0.6667, 1.0, 0.1123], ["Si", 0.8333, 0.3333, 0.1123], ["Si", 0.0, 0.6667, 0.1123], ["Si", 0.0, 0.1667, 0.1123], ["C", 0.1667, 0.6667, 0.1264], ["C", 0.3333, 0.0, 0.1264], ["C", 0.1667, 0.1667, 0.1264], ["C", 0.3333, 0.5, 0.1264], ["C", 0.5, 0.8333, 0.1264], ["C", 0.5, 0.3333, 0.1264], ["C", 0.6667, 0.6667, 0.1264], ["C", 0.8333, 0.0, 0.1264], ["C", 0.6667, 0.1667, 0.1264], ["C", 0.8333, 0.5, 0.1264], ["C", 0.0, 0.8333, 0.1264], ["C", 0.0, 0.3333, 0.1264], ["Si", 0.1667, 0.6667, 0.1685], ["Si", 0.3333, 0.0, 0.1685], ["Si", 0.1667, 0.1667, 0.1685], ["Si", 0.3333, 0.5, 0.1685], ["Si", 0.5, 0.8333, 0.1685], ["Si", 0.5, 0.3333, 0.1685], ["Si", 0.6667, 0.6667, 0.1685], ["Si", 0.8333, 0.0, 0.1685], ["Si", 0.6667, 0.1667, 0.1685], ["Si", 0.8333, 0.5, 0.1685], ["Si", 0.0, 0.8333, 0.1685], ["Si", 0.0, 0.3333, 0.1685], ["C", 1.0, 0.5, 0.1824], ["C", 0.1667, 0.8333, 0.1824], ["C", 0.0, 0.0, 0.1824], ["C", 0.1667, 0.3333, 0.1824], ["C", 0.3333, 0.6667, 0.1824], ["C", 0.3333, 0.1667, 0.1824], ["C", 0.5, 0.5, 0.1824], ["C", 0.6667, 0.8333, 0.1824], ["C", 0.5, 1.0, 0.1824], ["C", 0.6667, 0.3333, 0.1824], ["C", 0.8333, 0.6667, 0.1824], ["C", 0.8333, 0.1667, 0.1824], ["Si", 1.0, 0.5, 0.2247], ["Si", 0.1667, 0.8333, 0.2247], ["Si", 0.0, 0.0, 0.2247], ["Si", 0.1667, 0.3333, 0.2247], ["Si", 0.3333, 0.6667, 0.2247], ["Si", 0.3333, 0.1667, 0.2247], ["Si", 0.5, 0.5, 0.2247], ["Si", 0.6667, 0.8333, 0.2247], ["Si", 0.5, 1.0, 0.2247], ["Si", 0.6667, 0.3333, 0.2247], ["Si", 0.8333, 0.6667, 0.2247], ["Si", 0.8333, 0.1667, 0.2247], ["C", 0.1667, 0.6667, 0.2388], ["C", 0.3333, 0.0, 0.2388], ["C", 0.1667, 0.1667, 0.2388], ["C", 0.3333, 0.5, 0.2388], ["C", 0.5, 0.8333, 0.2388], ["C", 0.5, 0.3333, 0.2388], ["C", 0.6667, 0.6667, 0.2388], ["C", 0.8333, 0.0, 0.2388], ["C", 0.6667, 0.1667, 0.2388], ["C", 0.8333, 0.5, 0.2388], ["C", 0.0, 0.8333, 0.2388], ["C", 0.0, 0.3333, 0.2388], ["H", 0.1667, 0.6667, 0.2626], ["H", 0.3333, 0.0, 0.2626], ["H", 0.1667, 0.1667, 0.2626], ["H", 0.3333, 0.5, 0.2626], ["H", 0.5, 0.8333, 0.2626], ["H", 0.5, 0.3333, 0.2626], ["H", 0.6667, 0.6667, 0.2626], ["H", 0.8333, 0.0, 0.2626], ["H", 0.6667, 0.1667, 0.2626], ["H", 0.8333, 0.5, 0.2626], ["H", 0.0, 0.8333, 0.2626], ["H", 0.0, 0.3333, 0.2626], ["Al", 0.1165, 0.3737, 0.7861], ["O", 0.9968, 0.9301, 0.8212], ["Al", 0.3793, 0.5904, 0.9384], ["O", 0.0763, 0.8043, 0.7548], ["O", 0.6115, 0.8261, 0.8113], ["O", 0.8255, 0.4772, 0.6949], ["Al", 0.3299, 0.9988, 0.6624], ["Al", 0.6869, 0.1891, 0.9403], ["O", 0.2719, 0.691, 0.866], ["O", 0.3143, 0.1862, 0.9653], ["O", 0.8377, 0.1861, 0.9647], ["O", 0.3859, 0.5658, 0.6977], ["O", 0.5451, 0.6908, 0.7553], ["O", 0.5546, 0.2081, 0.9157], ["O", 0.748, 0.6155, 0.8526], ["Al", 0.1576, 0.11, 0.8271], ["Mg", 0.3684, 0.2042, 0.7155], ["O", 0.5479, 0.9414, 0.8617], ["Mg", 0.0379, 0.6515, 0.6783], ["O", 0.0542, 0.6906, 0.8359], ["O", 0.0658, 0.6595, 0.915], ["Al", 0.3875, 0.008, 0.7885], ["O", 0.9768, 0.1802, 0.7056], ["O", 0.2095, 0.0695, 0.917], ["O", 0.0311, 0.1842, 0.9189], ["O", 0.2792, 0.4041, 0.7572], ["O", 0.1814, 0.134, 0.746], ["Al", 0.8978, 0.7418, 0.7365], ["Mg", 0.451, 0.6368, 0.7933], ["Al", 0.4565, 0.7529, 0.8746], ["O", 0.196, 0.5161, 0.9217], ["Al", 0.6382, 0.4607, 0.7829], ["O", 0.1132, 0.1974, 0.8576], ["O", 0.6679, 0.3357, 0.6472], ["Mg", 0.2837, 0.1874, 0.8802], ["Al", 0.2037, 0.8553, 0.7242], ["O", 0.3364, 0.663, 0.6488], ["O", 0.9923, 0.9912, 0.6489], ["Al", 0.8409, 0.1803, 0.7299], ["O", 0.3287, 0.1505, 0.6472], ["O", 0.3551, 0.8569, 0.8128], ["O", 0.8637, 0.3491, 0.9231], ["Al", 0.7598, 0.2617, 0.7905], ["Mg", 0.0702, 0.9613, 0.7738], ["O", 0.2801, 0.0918, 0.7963], ["O", 0.814, 0.1529, 0.6472], ["O", 0.5223, 0.8757, 0.6951], ["O", 0.5513, 0.5239, 0.8074], ["O", 0.6994, 0.3495, 0.9638], ["O", 0.8065, 0.6438, 0.6505], ["O", 0.0101, 0.5063, 0.966], ["O", 0.4964, 0.0073, 0.6474], ["O", 0.7223, 0.0084, 0.7461], ["Al", 0.1594, 0.6539, 0.9473], ["O", 0.7629, 0.8352, 0.9024], ["O", 0.8546, 0.8452, 0.7669], ["O", 0.7679, 0.7732, 0.7136], ["O", 0.4879, 0.6239, 0.8604], ["Mg", 0.8629, 0.4799, 0.8417], ["O", 0.4821, 0.3585, 0.8703], ["O", 0.8411, 0.1131, 0.8619], ["Al", 0.9893, 0.2687, 0.8472], ["Mg", 0.058, 0.8534, 0.9282], ["Al", 0.7188, 0.4078, 0.7272], ["Al", 0.555, 0.5195, 0.8471], ["Mg", 0.9416, 0.0353, 0.8868], ["O", 0.6656, 0.848, 0.9627], ["O", 0.9937, 0.4927, 0.6487], ["Al", 0.1257, 0.5661, 0.8891], ["O", 0.1793, 0.8258, 0.9623], ["Mg", 0.7872, 0.8171, 0.8086], ["O", 0.1831, 0.343, 0.647], ["O", 0.5024, 0.479, 0.65], ["O", 0.7409, 0.4062, 0.8047], ["O", 0.3221, 0.0158, 0.7004], ["O", 0.7473, 0.5242, 0.9075], ["O", 0.9335, 0.2968, 0.8096], ["O", 0.1804, 0.8367, 0.6479], ["O", 0.71, 0.2835, 0.8654], ["O", 0.2559, 0.2867, 0.6977], ["O", 0.2253, 0.026, 0.8529], ["Al", 0.1346, 0.264, 0.7301], ["O", 0.2184, 0.7172, 0.7037], ["Al", 0.5469, 0.9366, 0.8217], ["Mg", 0.0743, 0.1675, 0.6713], ["O", 0.5194, 0.0456, 0.9631], ["Al", 0.6693, 0.4719, 0.6706], ["Al", 0.9945, 0.3056, 0.9392], ["O", 0.2242, 0.5524, 0.8039], ["Al", 0.2139, 0.6842, 0.8268], ["O", 0.1713, 0.2488, 0.8022], ["Al", 0.3009, 0.2546, 0.7744], ["Al", 0.3381, 0.433, 0.6711], ["Al", 0.0674, 0.8534, 0.8494], ["Al", 0.8422, 0.4976, 0.9394], ["O", 0.8637, 0.6561, 0.9609], ["O", 0.7491, 0.2807, 0.75], ["O", 0.0082, 0.2928, 0.7536], ["O", 0.3187, 0.6718, 0.9657], ["Al", 0.1467, 0.1543, 0.9442], ["O", 0.6862, 0.0519, 0.9149], ["O", 0.4677, 0.5197, 0.9601], ["Mg", 0.8716, 0.8249, 0.6761], ["O", 0.1425, 0.3137, 0.965], ["Mg", 0.8273, 0.3206, 0.6697], ["Mg", 0.4649, 0.5194, 0.7317], ["Mg", 0.3833, 0.0881, 0.9388], ["Al", 0.7941, 0.6958, 0.8885], ["Al", 0.7087, 0.8372, 0.744], ["O", 0.5626, 0.3902, 0.7051], ["O", 0.6785, 0.8641, 0.6496], ["Al", 0.3662, 0.7124, 0.6874], ["O", 0.3741, 0.9582, 0.7515], ["O", 0.485, 0.3262, 0.7623], ["Al", 0.6238, 0.3479, 0.8894], ["O", 0.0196, 0.434, 0.8633], ["O", 0.0128, 0.7934, 0.7022], ["O", 0.7107, 0.1516, 0.6983], ["O", 0.7605, 0.5554, 0.7519], ["O", 0.9809, 0.831, 0.8847], ["Al", 0.6503, 0.0028, 0.6691], ["Mg", 0.5463, 0.0039, 0.7277], ["Al", 0.6582, 0.8791, 0.9255], ["O", 0.0177, 0.9939, 0.9634], ["O", 0.5873, 0.0965, 0.8009], ["O", 0.4766, 0.7432, 0.9144], ["Al", 0.6905, 0.1133, 0.877]]}, "structure_after_r2scan": {"lattice_angstrom": [[9.228, 5.328, 0.0], [-9.228, 5.328, 0.0], [0.0, 0.0, 44.824]], "sites_fractional": [["Si", 0.9992, 0.4968, 0.6123], ["Si", 0.1652, 0.8284, 0.611], ["Si", 0.996, 0.9943, 0.6123], ["Si", 0.1679, 0.3329, 0.6109], ["Si", 0.333, 0.6657, 0.6126], ["Si", 0.3301, 0.1627, 0.6109], ["Si", 0.4996, 0.4953, 0.6122], ["Si", 0.667, 0.8363, 0.6132], ["Si", 0.4982, 0.9994, 0.6098], ["Si", 0.665, 0.3296, 0.6103], ["Si", 0.827, 0.6591, 0.6129], ["Si", 0.8297, 0.1606, 0.6104], ["C", 0.1656, 0.6629, 0.5977], ["C", 0.3307, 0.9969, 0.5966], ["C", 0.1635, 0.1632, 0.5977], ["C", 0.335, 0.4995, 0.598], ["C", 0.4994, 0.8324, 0.5979], ["C", 0.498, 0.3302, 0.5973], ["C", 0.6642, 0.6656, 0.5992], ["C", 0.8328, 0.9968, 0.597], ["C", 0.6651, 0.1646, 0.5965], ["C", 0.8321, 0.4977, 0.5975], ["C", 0.9959, 0.8271, 0.5988], ["C", 0.9989, 0.3301, 0.5981], ["Si", 0.1664, 0.6659, 0.5556], ["Si", 0.3328, 0.9993, 0.5549], ["Si", 0.1656, 0.1658, 0.5555], ["Si", 0.3341, 0.5002, 0.5556], ["Si", 0.5, 0.833, 0.5556], ["Si", 0.4995, 0.3329, 0.5552], ["Si", 0.6661, 0.6667, 0.5561], ["Si", 0.8333, 0.9993, 0.5553], ["Si", 0.6663, 0.1663, 0.5548], ["Si", 0.8335, 0.5002, 0.5555], ["Si", 0.9987, 0.8316, 0.5559], ["Si", 0.9998, 0.3327, 0.5556], ["C", 0.1667, 0.5, 0.5413], ["C", 0.3333, 0.8333, 0.5413], ["C", 0.1667, 1.0, 0.5413], ["C", 0.3333, 0.3333, 0.5413], ["C", 0.5, 0.6667, 0.5413], ["C", 0.5, 0.1667, 0.5413], ["C", 0.6667, 0.5, 0.5413], ["C", 0.8333, 0.8333, 0.5413], ["C", 0.6667, 1.0, 0.5413], ["C", 0.8333, 0.3333, 0.5413], ["C", 0.0, 0.6667, 0.5413], ["C", 0.0, 0.1667, 0.5413], ["Si", 0.1667, 0.5, 0.499], ["Si", 0.3333, 0.8333, 0.499], ["Si", 0.1667, 1.0, 0.499], ["Si", 0.3333, 0.3333, 0.499], ["Si", 0.5, 0.6667, 0.499], ["Si", 0.5, 0.1667, 0.499], ["Si", 0.6667, 0.5, 0.499], ["Si", 0.8333, 0.8333, 0.499], ["Si", 0.6667, 1.0, 0.499], ["Si", 0.8333, 0.3333, 0.499], ["Si", 0.0, 0.6667, 0.499], ["Si", 0.0, 0.1667, 0.499], ["C", 0.1667, 0.6667, 0.485], ["C", 0.3333, 0.0, 0.485], ["C", 0.1667, 0.1667, 0.485], ["C", 0.3333, 0.5, 0.485], ["C", 0.5, 0.8333, 0.485], ["C", 0.5, 0.3333, 0.485], ["C", 0.6667, 0.6667, 0.485], ["C", 0.8333, 0.0, 0.485], ["C", 0.6667, 0.1667, 0.485], ["C", 0.8333, 0.5, 0.485], ["C", 0.0, 0.8333, 0.485], ["C", 0.0, 0.3333, 0.485], ["Si", 0.1667, 0.6667, 0.4429], ["Si", 0.3333, 0.0, 0.4429], ["Si", 0.1667, 0.1667, 0.4429], ["Si", 0.3333, 0.5, 0.4429], ["Si", 0.5, 0.8333, 0.4429], ["Si", 0.5, 0.3333, 0.4429], ["Si", 0.6667, 0.6667, 0.4429], ["Si", 0.8333, 0.0, 0.4429], ["Si", 0.6667, 0.1667, 0.4429], ["Si", 0.8333, 0.5, 0.4429], ["Si", 0.0, 0.8333, 0.4429], ["Si", 0.0, 0.3333, 0.4429], ["C", 1.0, 0.5, 0.4289], ["C", 0.1667, 0.8333, 0.4289], ["C", 0.0, 0.0, 0.4289], ["C", 0.1667, 0.3333, 0.4289], ["C", 0.3333, 0.6667, 0.4289], ["C", 0.3333, 0.1667, 0.4289], ["C", 0.5, 0.5, 0.4289], ["C", 0.6667, 0.8333, 0.4289], ["C", 0.5, 1.0, 0.4289], ["C", 0.6667, 0.3333, 0.4289], ["C", 0.8333, 0.6667, 0.4289], ["C", 0.8333, 0.1667, 0.4289], ["Si", 1.0, 0.5, 0.3867], ["Si", 0.1667, 0.8333, 0.3867], ["Si", 0.0, 0.0, 0.3867], ["Si", 0.1667, 0.3333, 0.3867], ["Si", 0.3333, 0.6667, 0.3867], ["Si", 0.3333, 0.1667, 0.3867], ["Si", 0.5, 0.5, 0.3867], ["Si", 0.6667, 0.8333, 0.3867], ["Si", 0.5, 1.0, 0.3867], ["Si", 0.6667, 0.3333, 0.3867], ["Si", 0.8333, 0.6667, 0.3867], ["Si", 0.8333, 0.1667, 0.3867], ["C", 0.1667, 0.6667, 0.3726], ["C", 0.3333, 0.0, 0.3726], ["C", 0.1667, 0.1667, 0.3726], ["C", 0.3333, 0.5, 0.3726], ["C", 0.5, 0.8333, 0.3726], ["C", 0.5, 0.3333, 0.3726], ["C", 0.6667, 0.6667, 0.3726], ["C", 0.8333, 0.0, 0.3726], ["C", 0.6667, 0.1667, 0.3726], ["C", 0.8333, 0.5, 0.3726], ["C", 0.0, 0.8333, 0.3726], ["C", 0.0, 0.3333, 0.3726], ["H", 0.1667, 0.6667, 0.3487], ["H", 0.3333, 0.0, 0.3487], ["H", 0.1667, 0.1667, 0.3487], ["H", 0.3333, 0.5, 0.3487], ["H", 0.5, 0.8333, 0.3487], ["H", 0.5, 0.3333, 0.3487], ["H", 0.6667, 0.6667, 0.3487], ["H", 0.8333, 0.0, 0.3487], ["H", 0.6667, 0.1667, 0.3487], ["H", 0.8333, 0.5, 0.3487], ["H", 0.0, 0.8333, 0.3487], ["H", 0.0, 0.3333, 0.3487], ["Si", 0.0012, 0.5, 0.0029], ["Si", 0.1701, 0.8351, 0.9995], ["Si", 0.0018, 0.9977, 0.9999], ["Si", 0.1626, 0.3314, 0.0016], ["Si", 0.335, 0.6714, 0.0025], ["Si", 0.3319, 0.1736, 0.0007], ["Si", 0.4959, 0.5052, 0.9963], ["Si", 0.6684, 0.8374, 0.9984], ["Si", 0.5046, 0.0099, 0.9991], ["Si", 0.6733, 0.3389, 0.9994], ["Si", 0.8397, 0.6659, 0.9967], ["Si", 0.8335, 0.168, 0.0013], ["C", 0.168, 0.6697, 0.015], ["C", 0.3345, 0.0041, 0.0129], ["C", 0.1648, 0.167, 0.0152], ["C", 0.3319, 0.5011, 0.0138], ["C", 0.5027, 0.8393, 0.0134], ["C", 0.5034, 0.34, 0.0118], ["C", 0.6692, 0.6679, 0.0106], ["C", 0.8355, 0.0009, 0.0134], ["C", 0.6687, 0.1708, 0.0146], ["C", 0.8357, 0.5031, 0.0144], ["C", 0.0016, 0.8318, 0.0131], ["C", 0.9994, 0.3337, 0.0154], ["Si", 0.1667, 0.6675, 0.0568], ["Si", 0.3333, 0.0004, 0.0557], ["Si", 0.1659, 0.1663, 0.0566], ["Si", 0.3334, 0.4998, 0.0561], ["Si", 0.501, 0.835, 0.0559], ["Si", 0.5011, 0.3353, 0.0552], ["Si", 0.6673, 0.6663, 0.0546], ["Si", 0.8337, 0.9998, 0.0558], ["Si", 0.6667, 0.1673, 0.0563], ["Si", 0.8332, 0.5007, 0.0562], ["Si", 0.9999, 0.8325, 0.0556], ["Si", 0.9996, 0.333, 0.057], ["C", 0.1667, 0.5, 0.0701], ["C", 0.3333, 0.8333, 0.0701], ["C", 0.1667, 1.0, 0.0701], ["C", 0.3333, 0.3333, 0.0701], ["C", 0.5, 0.6667, 0.0701], ["C", 0.5, 0.1667, 0.0701], ["C", 0.6667, 0.5, 0.0701], ["C", 0.8333, 0.8333, 0.0701], ["C", 0.6667, 1.0, 0.0701], ["C", 0.8333, 0.3333, 0.0701], ["C", 0.0, 0.6667, 0.0701], ["C", 0.0, 0.1667, 0.0701], ["Si", 0.1667, 0.5, 0.1123], ["Si", 0.3333, 0.8333, 0.1123], ["Si", 0.1667, 1.0, 0.1123], ["Si", 0.3333, 0.3333, 0.1123], ["Si", 0.5, 0.6667, 0.1123], ["Si", 0.5, 0.1667, 0.1123], ["Si", 0.6667, 0.5, 0.1123], ["Si", 0.8333, 0.8333, 0.1123], ["Si", 0.6667, 1.0, 0.1123], ["Si", 0.8333, 0.3333, 0.1123], ["Si", 0.0, 0.6667, 0.1123], ["Si", 0.0, 0.1667, 0.1123], ["C", 0.1667, 0.6667, 0.1264], ["C", 0.3333, 0.0, 0.1264], ["C", 0.1667, 0.1667, 0.1264], ["C", 0.3333, 0.5, 0.1264], ["C", 0.5, 0.8333, 0.1264], ["C", 0.5, 0.3333, 0.1264], ["C", 0.6667, 0.6667, 0.1264], ["C", 0.8333, 0.0, 0.1264], ["C", 0.6667, 0.1667, 0.1264], ["C", 0.8333, 0.5, 0.1264], ["C", 0.0, 0.8333, 0.1264], ["C", 0.0, 0.3333, 0.1264], ["Si", 0.1667, 0.6667, 0.1685], ["Si", 0.3333, 0.0, 0.1685], ["Si", 0.1667, 0.1667, 0.1685], ["Si", 0.3333, 0.5, 0.1685], ["Si", 0.5, 0.8333, 0.1685], ["Si", 0.5, 0.3333, 0.1685], ["Si", 0.6667, 0.6667, 0.1685], ["Si", 0.8333, 0.0, 0.1685], ["Si", 0.6667, 0.1667, 0.1685], ["Si", 0.8333, 0.5, 0.1685], ["Si", 0.0, 0.8333, 0.1685], ["Si", 0.0, 0.3333, 0.1685], ["C", 1.0, 0.5, 0.1824], ["C", 0.1667, 0.8333, 0.1824], ["C", 0.0, 0.0, 0.1824], ["C", 0.1667, 0.3333, 0.1824], ["C", 0.3333, 0.6667, 0.1824], ["C", 0.3333, 0.1667, 0.1824], ["C", 0.5, 0.5, 0.1824], ["C", 0.6667, 0.8333, 0.1824], ["C", 0.5, 1.0, 0.1824], ["C", 0.6667, 0.3333, 0.1824], ["C", 0.8333, 0.6667, 0.1824], ["C", 0.8333, 0.1667, 0.1824], ["Si", 1.0, 0.5, 0.2247], ["Si", 0.1667, 0.8333, 0.2247], ["Si", 0.0, 0.0, 0.2247], ["Si", 0.1667, 0.3333, 0.2247], ["Si", 0.3333, 0.6667, 0.2247], ["Si", 0.3333, 0.1667, 0.2247], ["Si", 0.5, 0.5, 0.2247], ["Si", 0.6667, 0.8333, 0.2247], ["Si", 0.5, 1.0, 0.2247], ["Si", 0.6667, 0.3333, 0.2247], ["Si", 0.8333, 0.6667, 0.2247], ["Si", 0.8333, 0.1667, 0.2247], ["C", 0.1667, 0.6667, 0.2388], ["C", 0.3333, 0.0, 0.2388], ["C", 0.1667, 0.1667, 0.2388], ["C", 0.3333, 0.5, 0.2388], ["C", 0.5, 0.8333, 0.2388], ["C", 0.5, 0.3333, 0.2388], ["C", 0.6667, 0.6667, 0.2388], ["C", 0.8333, 0.0, 0.2388], ["C", 0.6667, 0.1667, 0.2388], ["C", 0.8333, 0.5, 0.2388], ["C", 0.0, 0.8333, 0.2388], ["C", 0.0, 0.3333, 0.2388], ["H", 0.1667, 0.6667, 0.2626], ["H", 0.3333, 0.0, 0.2626], ["H", 0.1667, 0.1667, 0.2626], ["H", 0.3333, 0.5, 0.2626], ["H", 0.5, 0.8333, 0.2626], ["H", 0.5, 0.3333, 0.2626], ["H", 0.6667, 0.6667, 0.2626], ["H", 0.8333, 0.0, 0.2626], ["H", 0.6667, 0.1667, 0.2626], ["H", 0.8333, 0.5, 0.2626], ["H", 0.0, 0.8333, 0.2626], ["H", 0.0, 0.3333, 0.2626], ["Al", 0.1193, 0.366, 0.7859], ["O", 0.004, 0.9197, 0.8221], ["Al", 0.3866, 0.5931, 0.9386], ["O", 0.0736, 0.7966, 0.7548], ["O", 0.6206, 0.822, 0.8109], ["O", 0.8281, 0.4733, 0.6946], ["Al", 0.3276, 0.9965, 0.6625], ["Al", 0.684, 0.1854, 0.9399], ["O", 0.2673, 0.6937, 0.8673], ["O", 0.3143, 0.1835, 0.9648], ["O", 0.8329, 0.1784, 0.9648], ["O", 0.3818, 0.5618, 0.6977], ["O", 0.5366, 0.6825, 0.7566], ["O", 0.552, 0.2044, 0.915], ["O", 0.7364, 0.6498, 0.8513], ["Al", 0.1645, 0.0981, 0.8277], ["Mg", 0.3743, 0.2005, 0.7174], ["O", 0.5523, 0.9324, 0.8611], ["Mg", 0.0347, 0.6496, 0.6777], ["O", 0.0515, 0.6746, 0.8354], ["O", 0.0499, 0.637, 0.916], ["Al", 0.3882, 0.9981, 0.7883], ["O", 0.9786, 0.1663, 0.7058], ["O", 0.2057, 0.0638, 0.9169], ["O", 0.0312, 0.1805, 0.9189], ["O", 0.2734, 0.3916, 0.758], ["O", 0.1778, 0.1223, 0.7471], ["Al", 0.8943, 0.7335, 0.7372], ["Mg", 0.4532, 0.6301, 0.7959], ["Al", 0.4513, 0.7439, 0.8737], ["O", 0.2082, 0.5244, 0.9213], ["Al", 0.6356, 0.447, 0.7826], ["O", 0.1228, 0.1858, 0.8585], ["O", 0.6688, 0.3333, 0.6469], ["Mg", 0.295, 0.1782, 0.8801], ["Al", 0.1991, 0.85, 0.724], ["O", 0.3345, 0.6618, 0.6485], ["O", 0.9895, 0.9863, 0.6488], ["Al", 0.8412, 0.1687, 0.7295], ["O", 0.324, 0.147, 0.6472], ["O", 0.358, 0.8461, 0.8124], ["O", 0.8624, 0.3405, 0.9226], ["Al", 0.7578, 0.2493, 0.7891], ["Mg", 0.0643, 0.9491, 0.7751], ["O", 0.2834, 0.0841, 0.7969], ["O", 0.8087, 0.149, 0.6467], ["O", 0.5168, 0.8721, 0.6945], ["O", 0.5461, 0.5067, 0.8071], ["O", 0.7029, 0.3492, 0.963], ["O", 0.8061, 0.6414, 0.6505], ["O", 0.0122, 0.5007, 0.9658], ["O", 0.4948, 0.007, 0.6473], ["O", 0.7218, 0.9993, 0.7467], ["Al", 0.1609, 0.6479, 0.947], ["O", 0.7812, 0.8379, 0.9049], ["O", 0.849, 0.8289, 0.7695], ["O", 0.7644, 0.7677, 0.7155], ["O", 0.4545, 0.6072, 0.8544], ["Mg", 0.8815, 0.4411, 0.8375], ["O", 0.4916, 0.3601, 0.8695], ["O", 0.8495, 0.1026, 0.862], ["Al", 0.0011, 0.2558, 0.8474], ["Mg", 0.043, 0.8464, 0.9314], ["Al", 0.7208, 0.4011, 0.7266], ["Al", 0.549, 0.5192, 0.8465], ["Mg", 0.9557, 0.0305, 0.8872], ["O", 0.6626, 0.8449, 0.9627], ["O", 0.9935, 0.4911, 0.6484], ["Al", 0.1246, 0.5581, 0.8894], ["O", 0.1782, 0.8202, 0.9618], ["Mg", 0.7885, 0.7979, 0.8131], ["O", 0.1849, 0.3372, 0.6477], ["O", 0.502, 0.4765, 0.65], ["O", 0.7401, 0.3931, 0.804], ["O", 0.3142, 0.0115, 0.7004], ["O", 0.7537, 0.5209, 0.9048], ["O", 0.9315, 0.2928, 0.811], ["O", 0.1794, 0.8351, 0.6477], ["O", 0.7147, 0.2721, 0.8648], ["O", 0.2614, 0.2839, 0.6992], ["O", 0.2338, 0.014, 0.8533], ["Al", 0.1316, 0.2506, 0.7309], ["O", 0.2142, 0.7125, 0.7034], ["Al", 0.5516, 0.9285, 0.8209], ["Mg", 0.0867, 0.159, 0.6721], ["O", 0.5182, 0.0445, 0.9628], ["Al", 0.671, 0.4682, 0.6705], ["Al", 0.9861, 0.2923, 0.94], ["O", 0.2215, 0.5419, 0.8043], ["Al", 0.2154, 0.6756, 0.8271], ["O", 0.168, 0.2371, 0.8032], ["Al", 0.2988, 0.2438, 0.7752], ["Al", 0.3395, 0.4276, 0.6717], ["Al", 0.0743, 0.8415, 0.8499], ["Al", 0.8537, 0.4992, 0.9374], ["O", 0.8671, 0.6558, 0.9602], ["O", 0.7494, 0.2724, 0.7491], ["O", 0.0039, 0.2786, 0.7544], ["O", 0.324, 0.6744, 0.9654], ["Al", 0.148, 0.1528, 0.9441], ["O", 0.6854, 0.0464, 0.9146], ["O", 0.4684, 0.5167, 0.9602], ["Mg", 0.8638, 0.8215, 0.6769], ["O", 0.139, 0.3091, 0.9649], ["Mg", 0.8293, 0.3173, 0.6693], ["Mg", 0.4535, 0.5148, 0.7326], ["Mg", 0.3806, 0.0824, 0.9385], ["Al", 0.8002, 0.6963, 0.8878], ["Al", 0.7056, 0.8265, 0.747], ["O", 0.5656, 0.3832, 0.7045], ["O", 0.6766, 0.8606, 0.6495], ["Al", 0.3618, 0.7081, 0.6869], ["O", 0.3729, 0.9516, 0.7511], ["O", 0.4808, 0.3145, 0.7616], ["Al", 0.6302, 0.3421, 0.8881], ["O", 0.0316, 0.4207, 0.8637], ["O", 0.0077, 0.7885, 0.7025], ["O", 0.7138, 0.1443, 0.6983], ["O", 0.7585, 0.5447, 0.7519], ["O", 0.9884, 0.8211, 0.8849], ["Al", 0.648, 0.9988, 0.6688], ["Mg", 0.5468, 0.9936, 0.7283], ["Al", 0.6657, 0.8769, 0.9253], ["O", 0.0182, 0.9921, 0.9634], ["O", 0.5875, 0.0861, 0.7999], ["O", 0.4895, 0.7348, 0.9125], ["Al", 0.6975, 0.1031, 0.8764]]}, "definitions": "The barrier for holes is the channel's valence edge less the insulator's, and that for electrons is the insulator's conduction edge less the channel's. By our own rule, the glass's valence edge passes over one filled level for every 20 anions, which in oxides usually puts it 0.2 to 0.7 eV under the highest, and with nitrogen can put it further. Its conduction edge passes over up to as many empty levels that are spread over fewer than ten atoms.", "notes_on_the_results": {"known_limit": "Against 12 measured cases on GaN and SiC, ten of this method's conduction edges were within about 0.8 eV, as often high as low. MgO's was about 3 eV too low, and that of an oxide of Al and Ti 1.5 eV too high. So a change in the barrier for electrons between insulators was no better than predicting none. "}, "run_times": ["r²SCAN and HSE06 on the channel's crystal (8 atoms): 8 s on 16 vCPUs (Intel Xeon).", "melt, quench and vibrations of the glass with PET-MAD, 6 runs (127 atoms): 1,155 to 2,069 s each on 4 vCPUs (AMD EPYC, Intel Xeon).", "r²SCAN relaxation of the glass in the DFT code, 6 runs (127 atoms): 81 to 301 s each on 16 vCPUs (AMD EPYC, Intel Xeon).", "levels of the glass in the DFT code, once with HSE06 and twice with dielectric-dependent PBE0, 6 runs (127 atoms): 262 to 543 s each on 16 vCPUs (Intel Xeon).", "melt and quench of the insulator on the channel with PET-MAD, 10 runs (295 atoms): 669 to 1,123 s each on 16 vCPUs (AMD EPYC, Intel Xeon).", "r²SCAN relaxation of the stack in the DFT code, 10 runs (391 atoms): 143 to 225 s each on 16 vCPUs (AMD EPYC, Intel Xeon)."]}